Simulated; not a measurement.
{"formula": "BaAu4In6", "space_group": "P-6m2", "property": "relaxed structure and formation energy", "method": {"name": "r²SCAN", "program": "dft", "known_error": "On alloys and other crystals with few anions or none in our tests, it missed measured formation enthalpies by 0.05 eV per atom and volumes by 1.5% on average. Its competing phases and elements may have used any of our builds. Put on one zero, their energies agreed within 0.13 meV per atom in nine of ten, but about one magnetic run in fifty ended in another state."}, "notes": ["A learned potential took the relaxation's first steps, and DFT finished it. No distortion of lower symmetry was looked for, except any that an order of spins or orbitals brings, so the crystal may be unstable against one.", "The values with spin–orbit coupling rest on a further run, with no atom moved. All the others leave it out.", "The hull is built from a list of measured and predicted phases of these elements, in the same method. Most of those were relaxed by a learned potential and then loosely by DFT, which in a few left the potential's cell as it was.", "In our tests the cohesive energies of 22 transition metals missed by 0.4 eV per atom on average, and a compound carries its elements' errors in proportion.", "The states at the Fermi level are averaged over about 0.1 eV.", "A label such as Au1 counts that element's sites, in the structure's order.", "The formation energy is relative to bcc Ba, fcc Au and tetragonal In.", "Our list of phases has no other structure of this formula, so none was compared."], "values": {"formation_energy_eV_per_atom": -0.459, "energy_above_hull_meV_per_atom": 20, "cohesive_energy_eV_per_atom": 3.2, "band_gap_eV": 0.0, "states_at_fermi_level_per_eV_per_atom": 0.34, "unenhanced_sommerfeld_coefficient_mJ_per_K2_per_mol_of_atoms": 0.8, "density_g_per_cm3": 10.36, "volume_Å3_per_atom": 23.51, "magnetic_order": "none", "formation_energy_with_spin_orbit_eV_per_atom": -0.469, "band_gap_with_spin_orbit_eV": 0.0, "states_at_fermi_level_with_spin_orbit_per_eV_per_atom": 0.34, "dimensions_of_bonding": 3, "is_polar": false, "nearest_neighbours_Å": {"Au–In": 2.82, "Ba–In": 3.61}, "neighbours": {"Ba": "12 In (6 at 3.61 and 6 at 4.10 Å) and 6 Au at 3.62 Å", "Au1": "9 In (3 at 2.86 and 6 at 2.94 Å) [tricapped trigonal prism]", "Au2": "6 In (2 at 2.82 and 4 at 2.92 Å), 2 Au at 3.23 Å and 2 Ba at 3.62 Å", "In1": "5 Au (1 at 2.86 and 4 at 2.92 Å), 6 In (2 at 3.19 and 4 at 3.38 Å) and 2 Ba at 4.10 Å", "In2": "4 Au (2 at 2.82 and 2 at 2.94 Å), 6 In (2 at 3.27 and 4 at 3.38 Å) and 2 Ba at 3.61 Å [distorted cuboctahedron]"}, "lowest_mixture_of_other_formulas": [{"formula": "BaAu3In4", "space_group": "P4/mmm", "share_of_atoms": 0.727, "formation_energy_eV_per_atom": -0.542, "structure_is_from": "Alexandria"}, {"formula": "AuIn2", "space_group": "Fm-3m", "share_of_atoms": 0.273, "formation_energy_eV_per_atom": -0.312, "structure_is_from": "the Materials Project"}], "energy_above_that_mixture_meV_per_atom": 20}, "structure": {"cell": {"a": 8.138, "c": 4.509}, "sites": [["Ba", "1a", 0, 0, 0], ["Au", "1c", "1/3", "2/3", 0], ["Au", "3k", 0.7989, 0.2011, 0.5], ["In", "3j", 0.536, 0.464, 0], ["In", "3k", 0.1996, 0.8004, 0.5]], "relaxed_in": "r²SCAN", "before_relaxation": {"source": "a calculated one from the Alexandria database", "space_group": "P-6m2", "cell": {"a": 8.25, "c": 4.547}, "sites": [["Ba", "1a", 0, 0, 0], ["Au", "1c", "1/3", "2/3", 0], ["Au", "3k", 0.7989, 0.2011, 0.5], ["In", "3j", 0.5358, 0.4642, 0], ["In", "3k", 0.2, 0.8, 0.5]]}}, "notes_on_the_results": {"notes": ["The relaxed crystal is itself among the listed phases, one from Alexandria.", "No lower state came from starting with parallel spins."]}, "run_times": {"relaxation_and_ground_state": ["The learned potential PET-MAD, first guess at the structure, which DFT may not use (11 atoms): 14 s on 4 vCPUs (Intel Xeon).", "r²SCAN single point, 5 runs (11 atoms): from 13 s (200 k-points, light settings) to 24 s (200 k-points, spin-polarised, light settings) on 4 vCPUs (AMD EPYC), summing to 92 s.", "r²SCAN relaxation, 2 runs (11 atoms, 5 steps): 12 s (225 k-points) and 22 s (396 k-points) on 16 vCPUs (AMD EPYC).", "r²SCAN single point with band energies (11 atoms, 225 k-points, bands at 98 k-points): 20 s on 16 vCPUs (AMD EPYC).", "r²SCAN single point with density of states (11 atoms, 112 k-points, 896-point k-mesh for the density of states): 31 s on 4 vCPUs (AMD EPYC).", "r²SCAN+SOC single point with density of states (11 atoms, 112 k-points, 896-point k-mesh for the density of states): 65 s on 16 vCPUs (Intel Xeon).", "Together these used 41 vCPU-minutes."]}}